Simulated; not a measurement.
{"series": "Wet etching by water, with 2 further water molecules: Si(SiH₃)–SiH₃, with H or OH on the centre", "what_changes": "the number of OH groups on the centre", "about": "These values are gathered from the members' own records, and the series may have further members that aren't given here. A pair of members is compared in the methods that have both. The methods disagree on it if two put it in opposite orders, each by more than any stated margin, and it's otherwise too close to tell if one is within that margin. Signs are counted likewise. A percentage is null where the mean size is within the margin. Agreement between methods doesn't show that they're right.", "quantities": [{"quantity": "the free-energy barrier at 25 °C, in kJ/mol, as the largest rise from the separate reactants, their complex or an intermediate", "methods_and_checks": ["Each cluster is a free molecule, whose name gives the bond that breaks after a dash, or as atoms 1 and 2 of its SMILES, and one step's rate isn't a film's etch rate. The functionals' values are def2-TZVPD single points by PySCF 2.15.1, in SMD water unless another continuum is named, on B3LYP-D4's structures, which a learned potential proposed, and with B3LYP-D4's vibrations. Any CCSD(T) is Psi4 1.11's DLPNO, with MP2's correction to the basis limit and ωB97M-V's solvation. The separate reactants are the cluster alone, and the etchant with its waters, each at 1 mol/L but for water, which is pure. Every method's barrier is along the path whose top is the lowest found by ωB97M-V, though it may start from a minimum beside that path, and every method's highest free energy is on that same path, which needn't be the lowest by the other methods. These calculations missed their check against measurements. ωB97M-V's barriers are 13 kJ/mol (17%) off on average for molecules in water, and order 49 of 53 clearly different pairs rightly, but its differences are about as far off as the measured ones are large. Against films' etch rates it's 27 kJ/mol (30%) off for Si, Ge and their compounds, and 44 (54%) too low for metals' oxides. It orders only 24 of 35 clear pairs of films rightly, and wrongly makes nitride faster than silica in dilute HF, and Ge slower than Si in H₂O₂."], "members": [{"member": "SiH₂(SiH₃)–SiH₃", "note": "Direct.", "ωB97M-V": 151.3, "PBE0-D3(BJ)": 146.0, "r²SCAN-D4": 142.7, "LC-ωPBE-D3(BJ)": 163.8, "CCSD(T)": 168.1, "ωB97M-V in C-PCM": 161.7}, {"member": "Si(SiH₃)(OH)₂–SiH₃", "note": "Direct. Its record lists a doubt.", "ωB97M-V": 96.1, "PBE0-D3(BJ)": 96.1, "r²SCAN-D4": 89.1, "LC-ωPBE-D3(BJ)": 111.3, "CCSD(T)": 112.0, "ωB97M-V in C-PCM": 102.8}], "agreement": {"margin": 4.0, "all methods": {"on_each_member's_sign": {"agree": 2, "disagree": 0}, "on_each_pair's_order": {"agree": 1, "disagree": 0}}, "PBE0-D3(BJ) against ωB97M-V": {"on_each_member's_sign": {"agree": 2, "disagree": 0}, "on_each_pair's_order": {"agree": 1, "disagree": 0}, "mean_difference": -2.65, "mean_absolute_difference_as_percent_of_the_mean_size": 2.1, "mean_absolute_difference_in_changes_between_members_as_percent_of_their_mean_size": 9.6}, "r²SCAN-D4 against ωB97M-V": {"on_each_member's_sign": {"agree": 2, "disagree": 0}, "on_each_pair's_order": {"agree": 1, "disagree": 0}, "mean_difference": -7.8, "mean_absolute_difference_as_percent_of_the_mean_size": 6.3, "mean_absolute_difference_in_changes_between_members_as_percent_of_their_mean_size": 2.9}, "LC-ωPBE-D3(BJ) against ωB97M-V": {"on_each_member's_sign": {"agree": 2, "disagree": 0}, "on_each_pair's_order": {"agree": 1, "disagree": 0}, "mean_difference": 13.9, "mean_absolute_difference_as_percent_of_the_mean_size": 11.2, "mean_absolute_difference_in_changes_between_members_as_percent_of_their_mean_size": 4.9}, "CCSD(T) against ωB97M-V": {"on_each_member's_sign": {"agree": 2, "disagree": 0}, "on_each_pair's_order": {"agree": 1, "disagree": 0}, "mean_difference": 16.3, "mean_absolute_difference_as_percent_of_the_mean_size": 13.2, "mean_absolute_difference_in_changes_between_members_as_percent_of_their_mean_size": 1.6}, "ωB97M-V in C-PCM against ωB97M-V": {"on_each_member's_sign": {"agree": 2, "disagree": 0}, "on_each_pair's_order": {"agree": 1, "disagree": 0}, "mean_difference": 8.55, "mean_absolute_difference_as_percent_of_the_mean_size": 6.9, "mean_absolute_difference_in_changes_between_members_as_percent_of_their_mean_size": 6.7}}}, {"quantity": "the path's highest free energy above the separate reactants at 25 °C, in kJ/mol", "methods_and_checks": ["Each cluster is a free molecule, whose name gives the bond that breaks after a dash, or as atoms 1 and 2 of its SMILES, and one step's rate isn't a film's etch rate. The functionals' values are def2-TZVPD single points by PySCF 2.15.1, in SMD water unless another continuum is named, on B3LYP-D4's structures, which a learned potential proposed, and with B3LYP-D4's vibrations. Any CCSD(T) is Psi4 1.11's DLPNO, with MP2's correction to the basis limit and ωB97M-V's solvation. The separate reactants are the cluster alone, and the etchant with its waters, each at 1 mol/L but for water, which is pure. Every method's barrier is along the path whose top is the lowest found by ωB97M-V, though it may start from a minimum beside that path, and every method's highest free energy is on that same path, which needn't be the lowest by the other methods. These calculations missed their check against measurements. ωB97M-V's barriers are 13 kJ/mol (17%) off on average for molecules in water, and order 49 of 53 clearly different pairs rightly, but its differences are about as far off as the measured ones are large. Against films' etch rates it's 27 kJ/mol (30%) off for Si, Ge and their compounds, and 44 (54%) too low for metals' oxides. It orders only 24 of 35 clear pairs of films rightly, and wrongly makes nitride faster than silica in dilute HF, and Ge slower than Si in H₂O₂."], "members": [{"member": "SiH₂(SiH₃)–SiH₃", "ωB97M-V": 151.3, "PBE0-D3(BJ)": 146.0, "r²SCAN-D4": 142.7, "LC-ωPBE-D3(BJ)": 163.8, "CCSD(T)": 168.1, "ωB97M-V in C-PCM": 161.7}, {"member": "Si(SiH₃)(OH)₂–SiH₃", "ωB97M-V": 96.1, "PBE0-D3(BJ)": 96.1, "r²SCAN-D4": 89.1, "LC-ωPBE-D3(BJ)": 111.3, "CCSD(T)": 112.0, "ωB97M-V in C-PCM": 102.8}], "agreement": {"margin": 4.0, "all methods": {"on_each_member's_sign": {"agree": 2, "disagree": 0}, "on_each_pair's_order": {"agree": 1, "disagree": 0}}, "PBE0-D3(BJ) against ωB97M-V": {"on_each_member's_sign": {"agree": 2, "disagree": 0}, "on_each_pair's_order": {"agree": 1, "disagree": 0}, "mean_difference": -2.65, "mean_absolute_difference_as_percent_of_the_mean_size": 2.1, "mean_absolute_difference_in_changes_between_members_as_percent_of_their_mean_size": 9.6}, "r²SCAN-D4 against ωB97M-V": {"on_each_member's_sign": {"agree": 2, "disagree": 0}, "on_each_pair's_order": {"agree": 1, "disagree": 0}, "mean_difference": -7.8, "mean_absolute_difference_as_percent_of_the_mean_size": 6.3, "mean_absolute_difference_in_changes_between_members_as_percent_of_their_mean_size": 2.9}, "LC-ωPBE-D3(BJ) against ωB97M-V": {"on_each_member's_sign": {"agree": 2, "disagree": 0}, "on_each_pair's_order": {"agree": 1, "disagree": 0}, "mean_difference": 13.9, "mean_absolute_difference_as_percent_of_the_mean_size": 11.2, "mean_absolute_difference_in_changes_between_members_as_percent_of_their_mean_size": 4.9}, "CCSD(T) against ωB97M-V": {"on_each_member's_sign": {"agree": 2, "disagree": 0}, "on_each_pair's_order": {"agree": 1, "disagree": 0}, "mean_difference": 16.3, "mean_absolute_difference_as_percent_of_the_mean_size": 13.2, "mean_absolute_difference_in_changes_between_members_as_percent_of_their_mean_size": 1.6}, "ωB97M-V in C-PCM against ωB97M-V": {"on_each_member's_sign": {"agree": 2, "disagree": 0}, "on_each_pair's_order": {"agree": 1, "disagree": 0}, "mean_difference": 8.55, "mean_absolute_difference_as_percent_of_the_mean_size": 6.9, "mean_absolute_difference_in_changes_between_members_as_percent_of_their_mean_size": 6.7}}}, {"quantity": "the free energy of the whole reaction with the neutral reagent, between separate molecules with no explicit water at 25 °C, in kJ/mol", "methods_and_checks": ["Each cluster is a free molecule, whose name gives the bond that breaks after a dash, or as atoms 1 and 2 of its SMILES, and one step's rate isn't a film's etch rate. The functionals' values are def2-TZVPD single points by PySCF 2.15.1, in SMD water unless another continuum is named, on B3LYP-D4's structures, which a learned potential proposed, and with B3LYP-D4's vibrations. Any CCSD(T) is Psi4 1.11's DLPNO, with MP2's correction to the basis limit and ωB97M-V's solvation. The separate reactants are the cluster alone, and the etchant with its waters, each at 1 mol/L but for water, which is pure.", "Against eight measured equilibria, ωB97M-V's net reactions are 28 kJ/mol (109%) too favourable for the four in which HF replaces a borate's OH, and 6 (47%) off on average for the rest."], "members": [{"member": "SiH₂(SiH₃)–SiH₃", "ωB97M-V": -72.9, "PBE0-D3(BJ)": -51.1, "r²SCAN-D4": -63.9, "LC-ωPBE-D3(BJ)": -58.8, "CCSD(T)": -66.5, "ωB97M-V in C-PCM": -77.0}, {"member": "Si(SiH₃)(OH)₂–SiH₃", "ωB97M-V": -127.6, "PBE0-D3(BJ)": -106.6, "r²SCAN-D4": -122.2, "LC-ωPBE-D3(BJ)": -113.1, "CCSD(T)": -122.5, "ωB97M-V in C-PCM": -131.7}], "agreement": {"margin": 4.0, "all methods": {"on_each_member's_sign": {"agree": 2, "disagree": 0}, "on_each_pair's_order": {"agree": 1, "disagree": 0}}, "PBE0-D3(BJ) against ωB97M-V": {"on_each_member's_sign": {"agree": 2, "disagree": 0}, "on_each_pair's_order": {"agree": 1, "disagree": 0}, "mean_difference": 21.4, "mean_absolute_difference_as_percent_of_the_mean_size": 21.3, "mean_absolute_difference_in_changes_between_members_as_percent_of_their_mean_size": 1.5}, "r²SCAN-D4 against ωB97M-V": {"on_each_member's_sign": {"agree": 2, "disagree": 0}, "on_each_pair's_order": {"agree": 1, "disagree": 0}, "mean_difference": 7.2, "mean_absolute_difference_as_percent_of_the_mean_size": 7.2, "mean_absolute_difference_in_changes_between_members_as_percent_of_their_mean_size": 6.6}, "LC-ωPBE-D3(BJ) against ωB97M-V": {"on_each_member's_sign": {"agree": 2, "disagree": 0}, "on_each_pair's_order": {"agree": 1, "disagree": 0}, "mean_difference": 14.3, "mean_absolute_difference_as_percent_of_the_mean_size": 14.3, "mean_absolute_difference_in_changes_between_members_as_percent_of_their_mean_size": 0.7}, "CCSD(T) against ωB97M-V": {"on_each_member's_sign": {"agree": 2, "disagree": 0}, "on_each_pair's_order": {"agree": 1, "disagree": 0}, "mean_difference": 5.75, "mean_absolute_difference_as_percent_of_the_mean_size": 5.7, "mean_absolute_difference_in_changes_between_members_as_percent_of_their_mean_size": 2.4}, "ωB97M-V in C-PCM against ωB97M-V": {"on_each_member's_sign": {"agree": 2, "disagree": 0}, "on_each_pair's_order": {"agree": 1, "disagree": 0}, "mean_difference": -4.1, "mean_absolute_difference_as_percent_of_the_mean_size": 4.1, "mean_absolute_difference_in_changes_between_members_as_percent_of_their_mean_size": 0.0}}}]}